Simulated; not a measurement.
{"formula": "K2ZnCl4", "space_group": "Pna2_1", "property": "effective masses", "method": {"name": "r²SCAN+rVV10 without spin–orbit coupling or phonons, as the bare bands' conductivity masses, averaged over each edge's carriers at 300 K", "program": "The DFT code and BoltzTraP2 26.3.1", "known_error": "In our tests against HSE06 with spin–orbit coupling, r²SCAN's mean masses were 8% off for the electrons of 12 semiconductors and 13% off for the holes of nine, which were mostly too light."}, "notes": ["A carrier's mass is the harmonic mean over directions.", "The distance to the next band is the least at one k-point, among the states within 0.1 eV of the edge.", "The remaining notes are on the crystal's structure and ground state.", "The gap of a halide in r²SCAN+rVV10 is typically 25 to 35% too narrow, by our tests."], "structure": {"cell": {"a": 8.83, "b": 12.405, "c": 7.012}, "sites": [["K", "4a", 0.0192, 0.1787, 0], ["K", "4a", 0.1156, 0.4304, 0.4989], ["Zn", "4a", 0.2162, 0.0746, 0.4978], ["Cl", "4a", 0.0362, 0.9205, 0.9932], ["Cl", "4a", 0.1766, 0.6534, 0.7417], ["Cl", "4a", 0.1861, 0.4051, 0.9982], ["Cl", "4a", 0.1785, 0.6542, 0.2541]], "relaxed_in": "r²SCAN+rVV10", "starting_structure": "a calculated one from the Materials Project"}, "values": {"electron_mass_mₑ": 0.46, "electron_masses_by_direction_mₑ": {"along a": 0.44, "along c": 0.45, "along b": 0.49}, "electron_density_of_states_mass_mₑ": 0.45, "effective_density_of_conduction_states_at_300_K_per_cm3": 7.7e+18, "conduction_bottom_at": "Γ", "distance_to_the_next_conduction_band_eV": 0.76, "hole_mass_mₑ": 1.5, "hole_masses_by_direction_mₑ": {"along c": 0.58, "along a": 8.2, "along b": 11}, "hole_density_of_states_mass_mₑ": 3.0, "effective_density_of_valence_states_at_300_K_per_cm3": 1.3e+20, "valence_top_at": "Γ", "distance_to_the_next_valence_band_eV": 0.0}, "ground_state": {"method": "r²SCAN+rVV10", "program": "dft", "energy_above_hull_meV_per_atom": 8, "magnetic_order": "none"}, "notes_on_the_results": {"notes": ["The remaining notes are on the crystal's structure and ground state.", "The crystal's structure is within 0.1 Å of space group Pnma.", "The crystal lies 8 meV per atom above another structure of this formula, in space group Pna2_1."]}, "run_times": {"this_property": ["r²SCAN+rVV10 single point with band energies, 6 runs (28 atoms, 18 k-points): from 21 s (bands at 20 k-points) to 2.6 min (bands at 320 k-points) on 16 vCPUs (AMD EPYC), summing to 7.9 min.", "BoltzTraP2, band interpolation and Boltzmann transport (28 atoms, 13 bands, 258 irreducible k-points): 9 s on 4 vCPUs (AMD EPYC).", "Together these used 2.1 vCPU-hours."]}}